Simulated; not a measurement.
{"formula": "Tl3GaBr6", "space_group": "Cmc2_1", "property": "relaxed structure and formation energy", "method": {"name": "r²SCAN+rVV10", "program": "our DFT code"}, "notes": ["A learned potential took the relaxation's first steps, and DFT finished it. No distortion of lower symmetry was looked for, except any that an order of spins or orbitals brings, so the crystal may be unstable against one.", "The values with spin–orbit coupling rest on a further run, with no atom moved. All the others leave it out. In our tests on six compounds, our DFT code and VASP differed by 0.01 eV per atom on average in the coupling's effect on the formation energy.", "The hull is built from a list of measured and predicted phases of these elements, in the same method. Most of those were relaxed by a learned potential and then loosely by DFT, which in a few left the potential's cell as it was.", "Without spin–orbit coupling, which lowers free atoms of Tl, Pb, Bi and Po, the cohesive energy is too high.", "A label such as Tl1 counts that element's sites, in the structure's order.", "The formation energy is relative to hcp Tl, α-Ga and solid Br₂.", "Our list of phases has no other structure of this formula, so none was compared.", "Without spin–orbit coupling, the gap in r²SCAN+rVV10 of a halide of Tl or Pb is typically about 10% too narrow."], "caution": "Some of these results are doubtful; see the notes after them.", "values": {"formation_energy_eV_per_atom": -0.925, "energy_above_hull_meV_per_atom": 54, "cohesive_energy_eV_per_atom": 2.82, "band_gap_eV": 2.98, "gap_is_direct": false, "least_direct_gap_eV": 3.09, "density_g_per_cm3": 5.28, "volume_Å3_per_atom": 36.53, "magnetic_order": "none", "formation_energy_with_spin_orbit_eV_per_atom": -0.875, "band_gap_with_spin_orbit_eV": 2.9, "least_direct_gap_with_spin_orbit_eV": 2.99, "dimensions_of_bonding": 3, "is_polar": true, "nearest_neighbours_Å": {"Ga–Br": 2.32, "Tl–Br": 3.0}, "neighbours": {"Tl1": "7 Br at 3.20 to 3.69 Å", "Tl2": "5 Br at 3.00 to 3.55 Å [2 more Br at 3.72 to 3.76 Å]", "Ga": "4 Br (1 at 2.32, 2 at 2.34 and 1 at 2.36 Å) [GaBr₄ tetrahedron]", "Br1": "1 Ga at 2.32 Å and 1 Tl at 3.54 Å (Ga–Br–Tl 144°)", "Br2": "1 Ga at 2.36 Å and 2 Tl at 3.39 Å", "Br3": "1 Ga at 2.34 Å and 3 Tl (1 at 3.40, 1 at 3.55 and 1 at 3.69 Å)", "Br4": "4 Tl at 3.00 to 3.21 Å"}, "lowest_mixture_of_other_formulas": [{"formula": "TlGaBr4", "space_group": "P2_1/c", "share_of_atoms": 0.6, "formation_energy_eV_per_atom": -0.996, "structure_is_from": "the Materials Project"}, {"formula": "TlBr", "space_group": "Pm-3m", "share_of_atoms": 0.4, "formation_energy_eV_per_atom": -0.954, "structure_is_from": "the Materials Project"}], "energy_above_that_mixture_meV_per_atom": 54}, "structure": {"cell": {"a": 11.559, "b": 16.328, "c": 7.741}, "sites": [["Tl", "4a", 0, 0.0983, 0], ["Tl", "8b", 0.1763, 0.4063, 0.0327], ["Ga", "4a", 0, 0.292, 0.5949], ["Br", "4a", 0, 0.2609, 0.3027], ["Br", "4a", 0, 0.4354, 0.6352], ["Br", "8b", 0.1668, 0.2427, 0.7311], ["Br", "8b", 0.1706, 0.0116, 0.2714]], "relaxed_in": "r²SCAN+rVV10", "before_relaxation": {"source": "a calculated one from the Alexandria database", "space_group": "Cmc2_1", "cell": {"a": 12.669, "b": 16.483, "c": 8.058}, "sites": [["Tl", "4a", 0, 0.0924, 0], ["Tl", "8b", 0.1983, 0.4081, 0.0355], ["Ga", "4a", 0, 0.3084, 0.6045], ["Br", "4a", 0, 0.2954, 0.3139], ["Br", "4a", 0, 0.4478, 0.6856], ["Br", "8b", 0.1525, 0.2485, 0.7231], ["Br", "8b", 0.16, 0.0124, 0.2716]]}}, "notes_on_the_results": {"notes": ["The crystal's relaxation moved far from the starting structure.", "Through its 7 Br, Tl1 shares edges with 6 Tl and 1 Ga, and corners with 4 Tl and 1 Ga. Through its 5 Br, Tl2 shares edges with 2 Tl, and corners with 7 Tl (Tl–Br–Tl 74 to 145°) and 3 Ga. Through its 4 Br, Ga shares an edge with 1 Tl, and corners with 7 Tl.", "The crystal's strongest bonds, judged by their lengths, formed chains before its relaxation, and now form a three-dimensional network. A bond that joins them, Tl–Br, has shortened from 3.66 to 3.39 Å.", "No moments survive from a start with parallel spins.", "The band gap is indirect, from a point near k = (0.7, 0, 0.44) to the zone-boundary point k = (0, 1, 0). The least direct gap lies at the zone-boundary point k = (0, 1, 0). Here k is in the reciprocal axes of the conventional cell."], "on_the_method": {"known_error": "On compounds with a large volume per atom in our tests, it missed measured formation enthalpies by 0.06 eV per atom and volumes by 1.7% on average. Its competing phases and elements may have used any of our builds. Put on one zero, their energies agreed within 0.13 meV per atom in nine of ten, but about one magnetic run in fifty ended in another state."}}, "run_times": {"relaxation_and_ground_state": ["The learned potential PET-MAD, first guess at the structure, which DFT may not use (20 atoms): 13 s on 4 vCPUs (AMD EPYC).", "Our DFT code, r²SCAN+rVV10 single point (20 atoms, 16 k-points, spin-polarised): 16 s on 16 vCPUs (Intel Xeon).", "Our DFT code, r²SCAN+rVV10 single point (20 atoms, 8 k-points): 10 s on 4 vCPUs (AMD EPYC).", "Our DFT code, r²SCAN+rVV10 relaxation, 2 runs (20 atoms): 21 s (75 k-points, 2 steps) and 33 s (16 k-points, 11 steps) on 16 vCPUs (Intel Xeon).", "Our DFT code, r²SCAN+rVV10 single point with band energies, 3 runs (20 atoms, 16 k-points): from 17 s (bands at 10 k-points) to 27 s (bands at 42 k-points) on 16 vCPUs (Intel Xeon), summing to 65 s.", "Our DFT code, r²SCAN+rVV10+SOC single point with band energies (20 atoms, 8 k-points, bands at 10 k-points): 43 s on 16 vCPUs (Intel Xeon).", "Together these used 49 vCPU-minutes."]}}